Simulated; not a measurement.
{"formula": "MgGe(PO4)2", "space_group": "C2/m", "property": "electric field gradients and quadrupole couplings", "method": {"name": "r²SCAN", "program": "dft", "known_error": "In our tests on 74 crystals, 83 quadrupole couplings of various elements lay typically 10% from the measured ones, and within 25% four times in five, though small ones can be far off."}, "notes": ["The gradients are for atoms at rest. Vzz is the tensor's principal value of largest size. A coupling is the size of eQVzz/h, for the isotope's tabulated quadrupole moment Q (Stone, IAEA, INDC(NDS)-0833, 2021). A site's number counts its element's sites in the structure's order.", "The remaining notes are on the crystal's structure and ground state.", "The gap in r²SCAN is typically 20 to 30% too narrow, by our tests."], "values": {"sites": {"Mg": {"Vzz_1e21_V_per_m2": -3.4, "asymmetry": 0.39, "Vzz_axis": "towards a neighbouring O", "isotope": "25Mg", "quadrupole_coupling_size_MHz": 16.3, "highest_NQR_line_MHz": 4.77}, "Ge": {"Vzz_1e21_V_per_m2": -6.66, "asymmetry": 0.18, "isotope": "73Ge", "quadrupole_coupling_size_MHz": 31.6, "highest_NQR_line_MHz": 5.25}, "P": {"Vzz_1e21_V_per_m2": -3.51, "asymmetry": 0.03}, "O1": {"Vzz_1e21_V_per_m2": 13.0, "asymmetry": 0.51, "isotope": "17O", "quadrupole_coupling_size_MHz": 8.02, "highest_NQR_line_MHz": 2.3}, "O2": {"Vzz_1e21_V_per_m2": 8.66, "asymmetry": 0.5, "isotope": "17O", "quadrupole_coupling_size_MHz": 5.36, "highest_NQR_line_MHz": 1.54}, "O3": {"Vzz_1e21_V_per_m2": 11.4, "asymmetry": 0.72, "isotope": "17O", "quadrupole_coupling_size_MHz": 7.06, "highest_NQR_line_MHz": 1.96}}}, "structure": {"cell": {"a": 7.677, "b": 5.141, "c": 6.363, "beta": 91.11}, "sites": [["Mg", "2a", 0, 0, 0], ["Ge", "2c", 0, 0, 0.5], ["P", "4i", 0.3489, 0, 0.2656], ["O", "4i", 0.2349, 0, 0.4608], ["O", "4i", 0.2527, 0, 0.0609], ["O", "8j", 0.0312, 0.2522, 0.7204]], "relaxed_in": "r²SCAN", "starting_structure": "a calculated one, made by putting other elements into a structure from the Materials Project or the Crystallography Open Database and relaxing it with the learned potential PET-OMat"}, "ground_state": {"method": "r²SCAN", "program": "dft", "energy_above_hull_meV_per_atom": 29, "magnetic_order": "none"}, "run_times": {"this_property": ["r²SCAN single point with electric field gradients (12 atoms, 288 k-points): 13 s on 4 vCPUs (AMD EPYC)."]}}